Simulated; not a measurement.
{"formula": "NpTe2", "space_group": "P4/nmm", "property": "orbital make-up of the electronic states", "method": {"name": "r²SCAN+rVV10, with Löwdin's projections of the states", "program": "our DFT code", "known_error": "In our tests on 61 crystals, our DFT code and VASP agreed within 0.05 eV on a centre and 1 point on a share nine times in ten, but another choice of orbitals often changes a share by 10 to 60% of itself, and typically moves a centre by 0.1 eV, or by 0.3 for an early metal's d and 0.7 for a metal's p."}, "notes": ["Our DFT code projects the states on free atoms' orbitals, made orthogonal by Löwdin's method, and our own script averages over energy, so counts and shares are approximate.", "A shell's centre is the mean energy of the middle 80% of its filled states, over all its element's atoms, and its marks are the means around their 10% and 90% points. Its count includes its share of the bonds, so a formally empty shell has one too.", "Energies are from the Fermi level, and states are counted down to −12 eV, or −17 for Np 6d, Te 5s and Te 5p. A shell may have gaps between its marks, so its centre is a mean and needn't be a level. Weight in a distant band can pull a mark far out, and the centre too.", "In reality the 5f states of Np are much changed by spin–orbit coupling and by correlation, which are left out, so their figures are only a rough guide.", "Densities of states are of both spins, and are converged to about 5%, except beside narrow peaks and in dips. Those at the Fermi level are averaged over about 0.1 eV, so beside a steep edge they take in its tail.", "The rest of the states lies in shells that aren't named, such as most elements' outer s, or in no orbital, as between the atoms. Most metals' empty p shells aren't projected on, so their neighbours' counts and shares take in part of that weight.", "The d shell of Np is wide enough to take in part of the neighbours' states, so its weight in the filled states and at the Fermi level can be too high.", "These states are calculated without spin–orbit coupling, which would split Te 5p.", "The remaining notes are on the crystal's structure and ground state.", "A partly filled 5f shell has several states in r²SCAN, and a calculation can end in one that is up to 0.1 eV per atom above the lowest, with another gap and another ranking of the magnetic orders. In our tests, r²SCAN's volumes for metals with moments on uranium, plutonium or americium ran from 6% too small to 15% too large.", "The ground state's moments on neptunium are the spins alone, without the orbital moments that spin–orbit coupling brings. The real moments on neptunium, and their order, may be quite different, and in many such metals they vanish.", "DFT can miss strong correlation in the 5f bands of neptunium, so the real states at the Fermi level may be quite different.", "r²SCAN+rVV10 can give a metal moments that are too large, or that the real one lacks, and can choose the wrong order."], "caution": "The crystal's structure or ground state is in some doubt; see the notes after the results.", "structure": {"origin_choice": 2, "cell": {"a": 4.472, "c": 8.99}, "sites": [["Np", "2c", 0.25, 0.25, 0.2716], ["Te", "2a", 0.75, 0.25, 0], ["Te", "2c", 0.25, 0.25, 0.6336]], "relaxed_in": "r²SCAN+rVV10", "starting_structure": "a calculated one from the Materials Project"}, "values": {"filled_shells": {"Np 6d": {"electrons_per_atom": 2.1, "centre_eV": null, "lower_mark_eV": null, "upper_mark_eV": -1.6}, "Np 5f": {"electrons_per_atom": 4.2, "centre_eV": -1.25, "lower_mark_eV": -2.1, "upper_mark_eV": -0.9}, "Te 5s": {"electrons_per_atom": 1.7, "centre_eV": -11.61, "lower_mark_eV": -13.0, "upper_mark_eV": -9.0}, "Te 5p": {"electrons_per_atom": 4.2, "centre_eV": -3.31, "lower_mark_eV": -5.4, "upper_mark_eV": -1.4}}, "states_at_the_fermi_level_per_eV_per_atom": 0.2, "mean_states_per_eV_per_atom_in_ranges_from_the_fermi_level": {"−1.5 to 0 eV": 1.03, "−0.3 to 0 eV": 0.2, "0 to 0.3 eV": 0.23, "0 to 1.5 eV": 0.93}, "shares_at_the_fermi_level_percent": {"Te 5p": 57, "Np 5f": 23, "Np 6d": 13, "Te 5s": 3, "the rest": 3}, "states_at_the_fermi_level_per_eV_per_atom_of_its_element": {"Np 6d": 0.081, "Np 5f": 0.14, "Te 5s": 0.009, "Te 5p": 0.17}}, "ground_state": {"method": "r²SCAN+rVV10", "program": "our DFT code", "energy_above_hull_meV_per_atom": 0, "magnetic_order": "ferromagnetic", "kind_of_order_is_decided_in_this_method": false}, "notes_on_the_results": {"notes": ["Part of Np 6d lies far down, among the s bands, which pull its lower mark down to −11.4 eV, and can pull its centre too, which comes out at −4.17 eV, so neither is given as a value.", "Within 1.5 eV of the Fermi level the density of states, per eV and atom and averaged over about 0.1 eV, is highest (3.62) at −1.25 eV. It stays above half of that from −1.38 to −1.02 eV. Within 1.5 eV of the Fermi level it is lowest (0.15) at −0.25 eV.", "The remaining notes are on the crystal's structure and ground state.", "The magnetic order is undecided, since an order that lay near or below parallel spins in rougher runs has no final run on this structure.", "A distortion to a lower symmetry strains the crystal by up to 0.7%, which is averaged out in the structure that is given."]}, "run_times": {"this_property": ["Our DFT code, r²SCAN+rVV10 single point with density of states (12 atoms, 128 k-points, 960-point k-mesh for the density of states, spin-polarised): 2.8 min on 16 vCPUs (AMD EPYC)."]}}